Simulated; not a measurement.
{"formula": "LiPuSbS4", "space_group": "Imma", "property": "refractive index and optical absorption", "method": {"name": "r²SCAN+rVV10 by independent particles, moved to HSE06's gap, without excitons, local fields, phonons or spin–orbit coupling", "program": "dft", "known_error": "We have no test on magnets, and in our tests on 54 other crystals with direct gaps over 1.2 eV, it missed the refractive index measured below the gap by 3% on average."}, "notes": ["Spin–orbit coupling, which is left out, splits a partly filled f shell, and may change the gap and this spectrum markedly.", "The onsets share the error of HSE06's gap. We have no test on such magnets, and in our tests on four magnetic dioxides of actinides HSE06 missed the measured gap by 0.3 eV on average.", "The remaining notes are on the crystal's structure and ground state.", "A partly filled 5f shell has several states in r²SCAN, and a calculation can end in one that is up to 0.1 eV per atom above the lowest, with another gap and another ranking of the magnetic orders.", "r²SCAN puts the filled 5f levels of plutonium too high and the empty ones too low, so the real gap may be much wider than r²SCAN's.", "The ground state's two gaps alone don't show whether spin–orbit coupling has inverted the bands.", "r²SCAN+rVV10 can choose the wrong magnetic order, or give one to a crystal that really has none."], "caution": "Some of these results are doubtful; see the notes after them.", "values": {"refractive_index_at_long_wavelengths": 2.89, "electronic_permittivity": 8.34, "refractive_index_at_589_nm": 2.74, "refractive_index_at_589_nm_by_polarisation": {"along a": 2.72, "along b": 2.9, "along c": 2.61}, "birefringence_at_long_wavelengths": 0.117, "birefringence_at_589_nm": 0.299, "abbe_number": null, "onset_of_direct_absorption_at_1_per_μm_eV": 1.05, "onset_above_band_gap_eV": 0.22, "onset_of_direct_absorption_at_10_per_μm_eV": 1.39, "direct_absorption_at_589_nm_per_μm": 4.6, "efficiency_of_an_ideal_solar_cell_0.5_μm_thick_by_direct_absorption_percent": 22.8}, "structure": {"cell": {"a": 7.726, "b": 8, "c": 11.15}, "sites": [["Li", "4e", 0, 0.25, 0.6263], ["Pu", "4a", 0, 0, 0], ["Sb", "4c", 0.25, 0.25, 0.25], ["S", "8h", 0, 0.0077, 0.2395], ["S", "8i", 0.2355, 0.25, 0.0049]], "relaxed_in": "r²SCAN+rVV10", "starting_structure": "a calculated one from the Alexandria database"}, "ground_state": {"method": "r²SCAN+rVV10", "program": "dft", "energy_above_hull_meV_per_atom": 66, "magnetic_order": "antiferromagnetic"}, "notes_on_the_results": {"notes": ["Every transition is moved up by 0.58 eV, which makes the least direct gap 0.87 eV, as in HSE06. The band gap in HSE06 is 0.84 eV, and without phonons nothing is absorbed between the two.", "The transition across r²SCAN+rVV10's least direct gap is forbidden or nearly so: its Kane energy 2|p|²/m is under 0.01 eV. The first transition at that point whose mean Kane energy is 1 eV or more lies 2.18 eV higher.", "Some polarisation reaches 1 per μm at 1.04 eV, and at 1.13 eV all of them do, a spread of 0.09 eV. By axis, it is first reached at 1.05 eV along a, 1.13 eV along b and 1.05 eV along c.", "Up to 8 eV, the mean ε₂, smoothed by 0.1 eV, has peaks of 3.8 at 1.5 eV, 12 at 4.2 eV and 10 at 5.6 eV.", "Light of 589 nm lies above the direct gap, so the index there is the real part of a complex one, which we haven't tested and which can change fast with the wavelength. The mean index rises by 0.3141 from 656 to 486 nm, for an Abbe number of 5.6, which doesn't count, since the crystal absorbs at or near those wavelengths.", "Sunlight (AM1.5G) offers 52.6 mA/cm² above the band gap of 0.84 eV, of which a film 500 nm thick on a mirror, with no reflection at its front, absorbs 45.1. With only the radiative loss of a perfect absorber with that gap, a film's efficiency would be 22.8%. That is as uncertain as the absorption near the edge.", "The shift exceeds the gap that it corrects, so the strength of the absorption near the edge is uncertain. Where that absorption is strong, the index is uncertain too, even at long wavelengths. In a magnet one shift for all transitions is crude, and those within an ion's own shell, which colour many such crystals, are missing. With Pu, spin–orbit coupling could lower the edge by anything from almost nothing to about 1.2 eV, and no value from this spectrum is corrected for that. If p, d or f levels of Pu and Sb form a band edge, spin–orbit coupling mixes them, which can brighten a weak or forbidden transition, though not one that parity forbids, and can shrink the spread between polarisations. r²SCAN+rVV10 misplaces the f levels of Pu, so the transitions from or to them are unreliable.", "The order of its spins splits polarisations that the given structure makes alike, so the spread of the onsets is unsure, and the birefringence may owe something to that order.", "The remaining notes are on the crystal's structure and ground state.", "The ground state's moments on plutonium are the spins alone, without the orbital moments that spin–orbit coupling brings. The real moments on plutonium, and their order, may be quite different, or they may vanish."]}, "run_times": {"this_property": ["HSE06 single point with band energies, 3 runs (28 atoms, 15 k-points, bands at 5 k-points, spin-polarised): 12 to 19 min each on 32 vCPUs, summing to 50 min.", "PBEsol+U single point, 2 runs (28 atoms, 4 k-points, spin-polarised): 34 to 53 s each on 4 vCPUs.", "PBEsol+U search for the lowest filling of the orbitals (28 atoms, 4 k-points, spin-polarised, light settings): 78 s on 4 vCPUs (AMD EPYC).", "r²SCAN+rVV10 single point with independent-particle optics, 2 runs (28 atoms, 192 k-points, spin-polarised): 5.7 min (1 k-point for the optics, 83 empty bands) and 3.1 h (174 empty bands, k·p interpolation between the k-points) on 16 vCPUs (Intel Xeon).", "Together these used 78 vCPU-hours."]}}